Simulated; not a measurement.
{"formula": "MgAg4Al2", "space_group": "R-3m", "property": "optical response and colour of a metal", "method": {"name": "r²SCAN", "program": "dft", "known_error": "In our tests on 21 metals, its reflectance near 633 nm missed the measured one by 4 percentage points in the median, but by 19 to 28 in copper, TiN and AuAl₂, and in an earlier test by 38 in VN."}, "notes": ["The spectrum is that of independent particles, without local fields or spin–orbit coupling. The free electrons' damping isn't calculated, but taken as 0.1 eV. The transitions between bands are smeared by 0.1 eV, and their lifetimes, which would smooth peaks and dips, are left out.", "A reflectance is a flat surface's at normal incidence, and the colour is that of its mirror reflection in daylight. They and ε are means over polarisations. The film is free-standing and has that mean ε, and the sunlight is AM1.5G. The sphere is far smaller than the wavelength, and a value for a range is a mean over photon energy.", "r²SCAN puts the filled d bands of Ag too high, so any transitions from them begin too low, in a true metal by some tenths of an eV.", "The lowest plasmon is taken as the first energy at which ε₁ rises through zero with an ε₂ under 2, or under 5 if that zero is sharp. The strongest peak of energy loss can lie far higher. Over 8 eV ε₁ often grazes zero, so the plasmon can be many eV wide, and another zero could have counted. Its energy hasn't been tested against measurement."], "values": {"unscreened_plasma_energy_of_free_electrons_eV": 6.78, "least_unscreened_plasma_energy_over_polarisations_eV": 6.09, "polarisation_of_plasmon_and_onset": "across c", "lowest_plasmon_eV": 8.3, "interband_onset_eV": null, "reflectance_percent": {"450 nm": 69, "550 nm": 67, "633 nm": 68, "650 nm": 68}, "permittivity_at_633_nm": {"ε1": -13, "ε2": 17}, "interband_ε2": {"0.5 eV": 51, "0.75 eV": 48, "1 eV": 45, "1.25 eV": 28, "1.5 eV": 20, "2 eV": 16, "3 eV": 8.9, "5 eV": 2.9}, "plasmonic_quality_−ε1/ε2_at_633_nm": 0.76, "colour_CIELAB": {"L*": 86, "a*": 1, "b*": -1, "C*": 1}, "sunlight_absorbed_by_an_opaque_piece_percent": 25, "daylight_through_a_10_nm_film_percent": 24, "width_of_hyperbolic_range_eV": 0.0, "absorption_of_a_small_sphere_in_water_um2_per_um3": {"400 to 700 nm": 15, "700 to 1350 nm": 3.2}, "mean_interband_ε2_from_800_to_2500_nm": 37}, "structure": {"cell": {"a": 4.514, "c": 21.009}, "sites": [["Mg", "3a", 0, 0, 0], ["Ag", "6c", 0, 0, 0.1314], ["Ag", "6c", 0, 0, 0.3958], ["Al", "6c", 0, 0, 0.2573]], "relaxed_in": "r²SCAN", "starting_structure": "a calculated one from the Alexandria database"}, "ground_state": {"method": "r²SCAN", "program": "dft", "energy_above_hull_meV_per_atom": 73, "magnetic_order": "none"}, "notes_on_the_results": {"notes": ["The free electrons' plasma energy is 6.78 eV (7.1 across c and 6.1 along c). The plasmon is given for light polarised across c, where the crystal conducts best. With the transitions between bands, the lowest plasmon lies at 8.30 eV, where that polarisation's ε₁ rises through zero and ε₂, with the free electrons' part, is 1.8.", "For light polarised across c, the ε₂ of the transitions between bands is already over 1 at 0.3 eV, the lowest energy that is looked at, so no onset is given. A clear window, in which it stays under 1 just above the plasmon, is looked for only where the plasmon lies under 5 eV.", "At 633 nm, by axis, ε is −8.8 + 16i across c and −21 + 19i along c. Depending on the polarisation, it reflects 63% across c and 77% along c, a contrast of 14 points.", "The absorption of a small sphere of it in water has no strong, clear peak between 0.5 and 5 eV, but rises to 162 μm² per μm³ by 5 eV. The sphere's plasmon needs ε₁ near −3.5 and a small ε₂."]}, "run_times": {"this_property": ["r²SCAN single point with independent-particle optics (7 atoms, 500 k-points, 84 bands, k·p interpolation between the k-points): 40 s on 4 vCPUs (AMD EPYC)."]}}